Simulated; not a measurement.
{"material": "amorphous SiO₂/largely crystalline HfO₂ with an oxide layer of 50% La and 50% Tm", "family": "dipole layers between amorphous silica and largely crystalline hafnia", "design": {"dopant": "La", "codopant": "Tm", "share": 50}, "added_cations_1e14_per_cm2": {"La": 3.63, "Tm": 3.63}, "method": "Learned potentials made this structure. NEP89 quenched the two films, and PET-MAD relaxed them, and then, with every mass set to 25 u, melted the middle of the stack at 5000 K, held it at 3200 K for 4.5 ps, cooled it to 1400 K in 9 ps and then to 100 K, and relaxed it. r²SCAN in our DFT code at 500 eV (PAW, Γ point, dipole correction) then relaxed it for up to 12 steps, towards 0.12 eV/Å. Atoms tagged 0 stayed where the potentials put them, and those tagged 2 moved as one body. The undoped stacks' and crystalline oxides' values were calculated beforehand in our DFT code, with the same PAW files. A threshold shift is the vacuum step of a blank, which is the same stack with a layer of HfO₂, less this stack's. The learned potential is poor for open 4f shells, so it melted Lu in place of Tm, and only the DFT relaxation tells the two apart. There Tm is trivalent, with its 4f electrons held in the core, so their levels are left out of the gap.", "check_against_measurements": "This method missed its check: for six elements, differences between mean shifts were 0.32 V off, where 0.25 was allowed and predicting no change gives 0.44. That supports a large change's direction, and not its size. The other quantities are unchecked. No measured shift was compared for Tm.", "limits": "There is no silicon channel, gate metal or fixed charge, and the layer was put at the interface by hand. The potentials have no explicit long-range electrostatics. PET-MAD's energies favour large dipoles more than r²SCAN's do, so it probably exaggerates differences between layers. The slab's free faces can set its gap. The melt's height is fixed by an assumed volume for each oxide, which the added thickness mostly repeats.", "note": "This is one small glass. Its step scatters from glass to glass by 0.6 to 1.2 V, depending on the layer, so only the mean of many is a prediction. A state's shares are as our DFT code divides it among the atoms, and another division would give other shares.", "caution": "Some of these results are doubtful; see the notes after them.", "zero_of_the_shifts": "The blank only adds HfO₂ to HfO₂, which should shift nothing, yet its vacuum step lies 0.26 ± 0.05 V from that of the stack with no layer, for an unknown cause. So the zero of these shifts is unsure by about that much, and those from the blank were mostly more negative than the measured ones.", "threshold_shift_of_all_cells_V": {"mean": -0.441, "standard_error": 0.075, "cells": 128, "mean_from_the_stack_with_no_layer": -0.177}, "r2SCAN": {"vacuum_step_hafnia_less_silica_eV": -1.204, "slab_gap_eV": 4.269, "highest_filled_state_shares": {"O": 0.95, "Si": 0.0, "Hf": 0.02, "La": 0.01, "Tm": 0.01}, "lowest_empty_state_shares": {"O": 0.52, "Si": 0.02, "Hf": 0.21, "La": 0.15, "Tm": 0.09}, "threshold_shift_V": 0.113, "largest_force_left_eV_per_angstrom": 0.106, "dopants": {"La": {"effective_coordination_number": 4.92, "oxygen_bond_angstrom": 2.402, "share_of_its_oxygens_on_Si": 0.4, "share_of_its_oxygens_on_Hf": 0.65}, "Tm": {"effective_coordination_number": 5.77, "oxygen_bond_angstrom": 2.236, "share_of_its_oxygens_on_Si": 0.53, "share_of_its_oxygens_on_Hf": 0.53}}, "Si_O_Si_bridges": 40, "oxygens_on_one_Si": 16, "O_O_bonds": 0}, "structure_from_the_learned_potentials": {"cell_angstrom": [10.5, 10.5, 30.0], "elements": "O O O Si O O Si Si O O O O O O Si O O Si Si O O O Si O O Si Si Si Si O O O Si Si O O O O O O O O O Si O Si O O O O O O Si Si Si O Si O Si O Si O O Si O Si Si O O O O O O O Hf Hf O O O Hf O O O Hf O Hf Hf O O O O Hf O Hf O O Hf O Hf O Hf O O Hf O Hf O O O O O O Hf O O O O Hf Hf Hf O O O O O Hf O Hf O O O Hf Hf Hf O O Hf O Hf O O O O O O O La O Tm Tm O O O O O Tm O O Tm La O La La O", "tags": "01010100010011000111100111110000001010000111001100110011100000001111001121211112211112222111111121111222212212222111221122211112121121122122112111111111111111111111", "positions_angstrom": [[1.491, 1.993, 9.104], [2.135, 4.093, 10.631], [9.067, 2.102, 5.599], [5.841, 9.567, 11.19], [9.126, 8.83, 7.756], [4.162, 8.129, 15.758], [10.117, 4.784, 8.48], [3.852, 3.66, 6.768], [1.049, 8.034, 7.823], [5.068, 8.426, 10.37], [8.272, 7.332, 5.756], [5.706, 0.946, 8.326], [7.377, 2.219, 9.967], [0.723, 10.088, 8.926], [5.2, 6.271, 7.382], [8.322, 10.027, 5.561], [3.523, 3.583, 8.328], [1.08, 0.672, 10.048], [7.09, 5.252, 15.512], [8.002, 5.845, 14.246], [5.816, 4.06, 11.423], [2.605, 4.09, 5.855], [10.39, 8.672, 8.759], [3.194, 7.488, 12.912], [9.003, 9.188, 12.69], [7.118, 3.101, 11.307], [1.988, 7.528, 11.862], [0.79, 4.694, 11.325], [1.323, 4.971, 6.23], [8.034, 4.657, 5.952], [4.728, 7.453, 6.376], [4.507, 6.543, 8.83], [7.152, 0.854, 9.077], [3.943, 8.838, 6.672], [2.559, 7.647, 10.338], [4.949, 4.838, 6.678], [10.209, 4.767, 10.08], [9.481, 3.463, 7.776], [6.614, 1.457, 5.88], [8.233, 0.871, 7.858], [0.058, 4.29, 5.49], [7.014, 10.16, 10.178], [3.505, 2.184, 13.013], [3.865, 7.882, 9.461], [1.112, 4.947, 7.858], [1.286, 8.006, 6.21], [10.299, 0.408, 11.076], [3.909, 2.238, 10.383], [4.82, 10.1, 6.245], [6.773, 6.34, 7.643], [8.268, 4.191, 11.722], [9.867, 8.32, 10.252], [9.26, 3.594, 6.159], [5.319, 1.043, 6.735], [2.734, 3.007, 9.584], [1.878, 5.914, 14.828], [3.618, 1.284, 11.657], [9.29, 6.03, 7.841], [9.034, 8.709, 6.132], [0.013, 8.662, 5.482], [8.076, 6.075, 6.759], [2.578, 8.879, 5.822], [1.52, 6.485, 5.733], [8.101, 0.973, 6.235], [6.451, 8.775, 12.439], [4.605, 9.383, 16.687], [10.128, 9.332, 11.598], [8.501, 10.309, 16.152], [3.565, 8.89, 8.251], [4.25, 2.17, 6.339], [4.883, 0.25, 11.767], [7.045, 2.145, 12.679], [6.908, 5.277, 23.811], [8.504, 1.888, 17.682], [4.196, 5.514, 23.911], [3.819, 6.565, 14.533], [0.781, 0.985, 17.362], [3.335, 9.345, 21.794], [8.325, 7.01, 19.335], [4.312, 1.611, 23.951], [8.22, 0.162, 23.953], [2.946, 8.544, 19.18], [4.971, 3.347, 20.703], [9.262, 5.436, 20.215], [8.202, 9.977, 19.128], [6.977, 7.204, 23.125], [1.413, 3.47, 22.342], [5.274, 7.227, 24.344], [10.493, 3.394, 23.93], [5.311, 6.976, 20.022], [0.247, 5.541, 18.611], [8.092, 2.296, 19.721], [3.341, 10.206, 17.242], [1.752, 10.121, 18.576], [8.198, 1.298, 21.486], [9.682, 3.446, 19.574], [9.57, 8.985, 23.746], [0.105, 7.106, 20.722], [4.57, 1.769, 19.669], [0.0, 4.932, 21.894], [9.51, 8.794, 20.05], [8.036, 7.962, 24.518], [8.323, 6.087, 21.98], [9.186, 5.014, 23.505], [5.703, 1.861, 22.518], [4.62, 8.814, 20.268], [2.726, 2.021, 22.869], [4.906, 5.301, 22.096], [1.918, 4.015, 16.688], [2.341, 4.927, 23.348], [2.99, 10.403, 24.11], [8.495, 8.918, 22.036], [6.398, 3.783, 22.363], [5.758, 10.355, 16.001], [6.34, 1.703, 18.676], [2.696, 0.955, 19.821], [10.269, 6.674, 23.991], [4.185, 8.841, 23.58], [4.139, 5.184, 20.169], [7.143, 0.136, 17.59], [4.643, 3.562, 24.426], [5.504, 10.422, 24.071], [8.031, 3.201, 23.409], [5.632, 5.88, 16.076], [2.652, 6.547, 20.977], [3.986, 4.449, 17.069], [2.372, 3.925, 20.59], [9.397, 1.706, 23.288], [3.803, 2.778, 18.073], [0.218, 0.256, 23.898], [5.278, 5.768, 13.367], [9.723, 1.48, 16.207], [6.84, 0.021, 22.445], [1.62, 6.965, 19.281], [10.176, 3.517, 15.507], [2.889, 7.254, 23.806], [1.699, 0.125, 22.377], [9.279, 1.427, 14.242], [1.305, 6.732, 22.599], [5.81, 8.675, 22.178], [0.376, 1.766, 21.849], [0.57, 10.021, 20.402], [0.847, 8.701, 22.714], [5.526, 0.09, 20.511], [0.419, 3.871, 12.691], [3.89, 4.257, 14.994], [1.356, 3.079, 18.705], [0.435, 8.438, 18.366], [8.872, 3.42, 13.644], [6.496, 6.673, 18.185], [1.04, 8.785, 12.182], [2.994, 5.711, 18.391], [5.608, 8.905, 18.021], [7.512, 4.013, 20.64], [8.023, 5.556, 16.837], [5.252, 3.514, 13.454], [6.899, 3.701, 14.994], [2.311, 0.464, 11.118], [1.826, 3.795, 14.516], [10.388, 5.704, 16.365], [5.391, 4.896, 18.523], [7.54, 10.422, 13.881], [6.984, 6.349, 12.121], [1.079, 6.189, 11.848]]}, "structure_after_r2SCAN": {"cell_angstrom": [10.5, 10.5, 30.0], "elements": "O O O Si O O Si Si O O O O O O Si O O Si Si O O O Si O O Si Si Si Si O O O Si Si O O O O O O O O O Si O Si O O O O O O Si Si Si O Si O Si O Si O O Si O Si Si O O O O O O O Hf Hf O O O Hf O O O Hf O Hf Hf O O O O Hf O Hf O O Hf O Hf O Hf O O Hf O Hf O O O O O O Hf O O O O Hf Hf Hf O O O O O Hf O Hf O O O Hf Hf Hf O O Hf O Hf O O O O O O O La O Tm Tm O O O O O Tm O O Tm La O La La O", "tags": "01010100010011000111100111110000001010000111001100110011100000001111001121211112211112222111111121111222212212222111221122211112121121122122112111111111111111111111", "positions_angstrom": [[1.491, 1.993, 9.104], [2.192, 4.131, 10.591], [9.067, 2.102, 5.599], [5.831, 9.55, 11.163], [9.126, 8.83, 7.756], [4.196, 7.992, 15.71], [10.117, 4.784, 8.48], [3.852, 3.66, 6.768], [1.049, 8.034, 7.823], [5.046, 8.453, 10.327], [8.272, 7.332, 5.756], [5.706, 0.946, 8.326], [7.481, 2.238, 9.863], [0.682, 10.111, 8.893], [5.2, 6.271, 7.382], [8.322, 10.027, 5.561], [3.523, 3.583, 8.328], [1.067, 0.658, 10.034], [7.255, 5.093, 15.336], [8.225, 5.692, 14.136], [5.948, 4.092, 11.21], [2.605, 4.09, 5.855], [10.39, 8.672, 8.759], [3.243, 7.389, 12.886], [9.02, 8.962, 12.626], [7.236, 3.12, 11.185], [2.02, 7.475, 11.869], [0.83, 4.679, 11.288], [1.323, 4.971, 6.23], [8.034, 4.657, 5.952], [4.728, 7.453, 6.376], [4.507, 6.543, 8.83], [7.152, 0.854, 9.077], [3.943, 8.838, 6.672], [2.545, 7.617, 10.332], [4.949, 4.838, 6.678], [10.24, 4.787, 10.067], [9.481, 3.463, 7.776], [6.614, 1.457, 5.88], [8.233, 0.871, 7.858], [0.058, 4.29, 5.49], [7.018, 10.176, 10.191], [3.49, 2.163, 12.96], [3.848, 7.87, 9.453], [1.112, 4.947, 7.858], [1.286, 8.006, 6.21], [10.315, 0.329, 11.093], [3.913, 2.214, 10.369], [4.82, 10.1, 6.245], [6.773, 6.34, 7.643], [8.392, 4.163, 11.66], [9.932, 8.259, 10.244], [9.26, 3.594, 6.159], [5.319, 1.043, 6.735], [2.744, 2.998, 9.574], [1.998, 5.73, 14.78], [3.613, 1.238, 11.62], [9.29, 6.03, 7.841], [9.034, 8.709, 6.132], [0.013, 8.662, 5.482], [8.076, 6.075, 6.759], [2.578, 8.879, 5.822], [1.52, 6.485, 5.733], [8.101, 0.973, 6.235], [6.455, 8.734, 12.384], [4.947, 9.092, 16.622], [10.178, 9.244, 11.598], [8.85, 9.954, 15.847], [3.565, 8.89, 8.251], [4.25, 2.17, 6.339], [4.883, 0.227, 11.77], [7.101, 2.134, 12.522], [7.196, 4.748, 23.542], [8.85, 1.468, 17.423], [4.484, 4.985, 23.642], [3.943, 6.429, 14.46], [1.096, 0.476, 17.095], [3.608, 8.816, 21.526], [8.658, 6.545, 19.098], [4.601, 1.082, 23.681], [8.508, -0.367, 23.684], [3.235, 8.049, 18.848], [5.253, 2.769, 20.386], [9.568, 4.916, 19.967], [8.574, 9.52, 18.88], [7.266, 6.675, 22.855], [1.702, 2.941, 22.072], [5.563, 6.698, 24.074], [10.782, 2.865, 23.661], [5.569, 6.475, 19.807], [0.536, 5.058, 18.344], [8.393, 1.811, 19.481], [3.967, 10.075, 17.462], [2.037, 9.67, 18.405], [8.481, 0.787, 21.226], [9.993, 2.945, 19.354], [9.859, 8.455, 23.477], [0.412, 6.578, 20.474], [4.811, 1.2, 19.3], [0.284, 4.403, 21.627], [9.798, 8.251, 19.792], [8.325, 7.433, 24.248], [8.611, 5.558, 21.71], [9.474, 4.484, 23.235], [5.991, 1.331, 22.248], [4.879, 8.309, 20.021], [3.015, 1.491, 22.599], [5.194, 4.772, 21.827], [2.299, 3.476, 16.398], [2.63, 4.397, 23.078], [3.279, 9.874, 23.841], [8.783, 8.388, 21.766], [6.686, 3.253, 22.093], [6.082, 9.981, 15.813], [6.681, 1.187, 18.427], [2.892, 0.527, 19.674], [10.558, 6.144, 23.721], [4.474, 8.311, 23.311], [4.433, 4.624, 19.912], [7.541, -0.311, 17.352], [4.932, 3.032, 24.156], [5.792, 9.892, 23.801], [8.319, 2.672, 23.14], [5.859, 5.79, 15.905], [2.962, 6.057, 20.714], [4.274, 4.041, 16.818], [2.639, 3.462, 20.323], [9.686, 1.176, 23.018], [4.107, 2.373, 17.834], [0.506, -0.273, 23.628], [5.441, 5.771, 13.222], [10.049, 1.12, 15.943], [7.128, -0.508, 22.175], [1.928, 6.47, 19.037], [10.408, 3.263, 15.353], [3.177, 6.725, 23.537], [1.988, -0.405, 22.108], [9.391, 1.262, 14.032], [1.594, 6.202, 22.33], [6.099, 8.146, 21.908], [0.651, 1.24, 21.583], [0.894, 9.47, 20.153], [1.136, 8.171, 22.444], [5.799, -0.434, 20.248], [0.49, 3.763, 12.582], [4.066, 4.234, 14.749], [1.641, 2.646, 18.403], [0.711, 7.929, 18.102], [8.998, 3.287, 13.557], [6.764, 6.268, 18.015], [1.094, 8.749, 12.218], [3.274, 5.219, 18.135], [6.014, 8.44, 17.782], [7.792, 3.513, 20.372], [8.224, 5.219, 16.651], [5.356, 3.515, 13.207], [6.954, 3.584, 14.786], [2.316, 0.422, 11.077], [2.013, 3.568, 14.318], [10.528, 5.576, 16.18], [5.692, 4.442, 18.25], [7.594, 10.348, 13.754], [7.21, 6.361, 12.059], [1.068, 6.162, 11.87]]}, "notes_on_the_results": {"known_limit": "Where our DFT code holds a lanthanide's 4f shell in the core, it uses pslibrary's PAW files with an added f projector. That projector was set by agreement with VASP, so a repeat in VASP isn't wholly independent. "}, "run_times": ["melt and quench of 2 cells with the learned potential PET-MAD, 64 runs (164 atoms): 2,121 to 5,505 s each on 4 vCPUs (AMD EPYC, Intel Xeon).", "r²SCAN relaxation in our DFT code, 128 runs (164 atoms): 119 to 1,366 s each on 16 vCPUs (AMD EPYC, Intel Xeon).", "HSE06 single point in our DFT code, 4 runs (164 atoms): 464 to 1,400 s each on 16 vCPUs (AMD EPYC, Intel Xeon)."]}